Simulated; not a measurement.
{"formula": "CaCu3Pt4O12", "space_group": "Im-3", "property": "electronic permittivity and Born charges", "method": {"name": "HSE06 perturbation theory, with the ions held, on the structure from r²SCAN, in its magnetic order and averaged over that order's domains", "program": "dft", "known_error": "In our tests of HSE06 on 15 magnetic insulators, beside four in which it gave no value or didn't finish, the electronic permittivity was typically 6% from the measured one, and no crystal's mean error was much over 10%, except in two compounds of Eu, whose values were 20 and 51% too high."}, "notes": ["The values leave out spin–orbit coupling.", "The remaining notes are on the crystal's structure and ground state.", "The measured crystal that matches it was made under high pressure, and may be only metastable at normal pressure.", "r²SCAN binds monovalent Cu in oxides too weakly against divalent Cu and the metal, by about 0.1 eV for each Cu atom in our test against measurement. So it makes Cu₂O unstable against CuO and Cu, though the real one is stable.", "A non-collinear magnetic order, of which none was calculated, may be lower.", "r²SCAN can choose the wrong magnetic order, or give one to a crystal that really has none."], "caution": "Some of these results are doubtful; see the notes after them.", "structure": {"cell": {"a": 7.503}, "sites": [["Ca", "2a", 0, 0, 0], ["Cu", "6b", 0, 0.5, 0.5], ["Pt", "8c", 0.25, 0.25, 0.25], ["O", "24g", 0, 0.1687, 0.3062]], "relaxed_in": "r²SCAN", "starting_structure": "a measured one from the Crystallography Open Database"}, "values": {"electronic_permittivity": null, "refractive_index": null, "principal_refractive_indices": null, "birefringence": null, "reflectance_below_the_gap": null, "electronic_polarisability_Å3_per_formula_unit": null, "electronic_permittivity_tensor": null, "born_charges_e": null}, "ground_state": {"method": "r²SCAN", "program": "dft", "energy_above_hull_meV_per_atom": 38, "magnetic_order": "antiferromagnetic"}, "notes_on_the_results": {"notes": ["The numbers that follow are only as calculated, and are too unsure to count as results. The response to a field didn't converge with the k-points of our usual mesh, and a run on a finer one gave no result.", "Electronic permittivity ε∞, with the ions held: 7.34. Well below the gap and above the vibrations, the mean gives a refractive index of 2.709.", "Born charges in e, as means over directions: Ca +2.64, Cu +1.95 (principal values +0.62, +2.55 and +2.67), Pt +3.26 (principal values +2.85, +2.85 and +4.08), O −1.79 (principal values −3.40, −1.04 and −0.94).", "Where the gap without exact exchange is narrow or closed, as it is here, HSE06's electronic permittivity can be far off.", "The structure's stability wasn't tested in HSE06. In r²SCAN a vibration at Γ is imaginary, at 72i cm⁻¹.", "The remaining notes are on the crystal's structure and ground state.", "Without a U, the gap in r²SCAN of a compound with moments on an open d shell can be several times too narrow."]}, "run_times": {"this_property": ["HSE06 single point (40 atoms, 18 k-points, spin-polarised): 2.5 min on 16 vCPUs (AMD EPYC).", "HSE06 DFPT permittivity and Born charges with their ground state (40 atoms, 18 k-points, spin-polarised): 96 min on 32 vCPUs (AMD EPYC).", "PBEsol+U single point, 3 runs (40 atoms, spin-polarised): from 21 s (30 k-points) to 43 s (96 k-points) on 16 vCPUs (AMD EPYC), summing to 92 s.", "PBEsol+U search for the lowest filling of the orbitals (40 atoms, 9 k-points, spin-polarised, light settings): 59 s on 4 vCPUs (AMD EPYC).", "PBEsol+U single point with band energies, 2 runs (40 atoms, 96 k-points, spin-polarised): 51 s (bands at 5 k-points) and 2.7 min (bands at 102 k-points) on 16 vCPUs (AMD EPYC).", "HSE06 DFPT permittivity and Born charges with their ground state, unfinished (40 atoms, 108 k-points, spin-polarised): 20 h on 32 vCPUs (AMD EPYC).", "Together these used 693 vCPU-hours."]}}